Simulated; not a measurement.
{"formula": "Pd4Au3Bi", "space_group": "I4/mmm", "property": "Bader charges", "method": {"name": "r²SCAN, with Bader's analysis of the density", "program": "our DFT code", "known_error": "In our tests on over 100 crystals, our DFT code's and VASP's mean charges of an element differed by 0.01 e in the median, and by about 0.3 e at most, in perchlorates, where our DFT code's match a calculation with all the electrons."}, "notes": ["A Bader charge is not an oxidation state: in a salt it's usually smaller, and in an alloy it also counts how the atoms share the space.", "Our own script averages the atoms' charges, and gives any maximum of the density on a bond between two like atoms of a non-metal or metalloid to those atoms.", "Electrons between the atoms, as in an electride, count as an atom's unless the density has a maximum there.", "The values leave out spin–orbit coupling."], "caution": "The crystal's structure or ground state is in some doubt; see the notes after the results.", "structure": {"cell": {"a": 4.806, "c": 11.886}, "sites": [["Pd", "8g", 0, 0.5, 0.1257], ["Au", "2a", 0, 0, 0], ["Au", "4e", 0, 0, 0.243], ["Bi", "2b", 0, 0, 0.5]], "relaxed_in": "r²SCAN", "starting_structure": "a calculated one from the Alexandria database"}, "values": {"mean_charges_e": {"Pd": -0.04, "Au": -0.18, "Bi": 0.72}, "mean_basin_volumes_Å3": {"Pd": 15.9, "Au": 18.3, "Bi": 18.7}}, "ground_state": {"method": "r²SCAN", "program": "our DFT code", "energy_above_hull_meV_per_atom": 15, "magnetic_order": "none"}, "notes_on_the_results": {"notes": ["The remaining notes are on the crystal's structure and ground state.", "The crystal's relaxation moved far from the starting structure."]}, "run_times": {"this_property": ["Our DFT code, r²SCAN single point with Bader charges (8 atoms, 600 k-points): 22 s on 4 vCPUs (AMD EPYC)."]}}